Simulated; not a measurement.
{"formula": "Y4RuAg3", "space_group": "P4/mmm", "property": "orbital make-up of the electronic states", "method": {"name": "r²SCAN, with Löwdin's projections of the states", "program": "our DFT code", "known_error": "In our tests on 61 crystals, our DFT code and VASP agreed within 0.05 eV on a centre and 1 point on a share nine times in ten, but another choice of orbitals often changes a share by 10 to 60% of itself, and typically moves a centre by 0.1 eV, or by 0.3 for an early metal's d and 0.7 for a metal's p."}, "notes": ["Our DFT code projects the states on free atoms' orbitals, made orthogonal by Löwdin's method, and our own script averages over energy, so counts and shares are approximate.", "A shell's centre is the mean energy of the middle 80% of its filled states, over all its element's atoms, and its marks are the means around their 10% and 90% points. Its count includes its share of the bonds, so a formally empty shell has one too.", "Energies are from the Fermi level, and states are counted down to −12 eV, or −17 for Y 4d. A shell may have gaps between its marks, so its centre is a mean and needn't be a level. Weight in a distant band can pull a mark far out, and the centre too.", "Densities of states are of both spins, and are converged to about 5%, except beside narrow peaks and in dips. Those at the Fermi level are averaged over about 0.1 eV, so beside a steep edge they take in its tail.", "The rest of the states lies in shells that aren't named, such as most elements' outer s, or in no orbital, as between the atoms. Most metals' empty p shells aren't projected on, so their neighbours' counts and shares take in part of that weight.", "The d shell of Y is wide enough to take in part of the neighbours' states, so its weight in the filled states and at the Fermi level can be too high."], "structure": {"cell": {"a": 3.521, "c": 14.636}, "sites": [["Y", "2g", 0, 0, 0.1115], ["Y", "2g", 0, 0, 0.3716], ["Ru", "1c", 0.5, 0.5, 0], ["Ag", "1d", 0.5, 0.5, 0.5], ["Ag", "2h", 0.5, 0.5, 0.2444]], "relaxed_in": "r²SCAN", "starting_structure": "a calculated one from the Alexandria database"}, "values": {"filled_shells": {"Y 4d": {"electrons_per_atom": 2.1, "centre_eV": -1.92, "lower_mark_eV": -4.9, "upper_mark_eV": -0.3}, "Ru 4d": {"electrons_per_atom": 7.5, "centre_eV": -1.78, "lower_mark_eV": -2.8, "upper_mark_eV": -1.0}, "Ag 4d": {"electrons_per_atom": 9.7, "centre_eV": -5.28, "lower_mark_eV": -5.6, "upper_mark_eV": -4.8}}, "states_at_the_fermi_level_per_eV_per_atom": 0.67, "mean_states_per_eV_per_atom_in_ranges_from_the_fermi_level": {"−1.5 to 0 eV": 0.65, "−0.3 to 0 eV": 0.65, "0 to 0.3 eV": 0.64, "0 to 1.5 eV": 0.74}, "shares_at_the_fermi_level_percent": {"Y 4d": 58, "Ru 4d": 8, "Ag 4d": 4, "the rest": 30}, "states_at_the_fermi_level_per_eV_per_atom_of_its_element": {"Y 4d": 0.78, "Ru 4d": 0.44, "Ag 4d": 0.068}}, "ground_state": {"method": "r²SCAN", "program": "our DFT code", "energy_above_hull_meV_per_atom": 14, "magnetic_order": "none"}, "notes_on_the_results": {"notes": ["Within 1.5 eV of the Fermi level the density of states, per eV and atom and averaged over about 0.1 eV, is highest (1.16) at the lower end of that range. Within 1.5 eV of the Fermi level it is lowest (0.47) at −0.50 eV."]}, "run_times": {"this_property": ["Our DFT code, r²SCAN single point with density of states (8 atoms, 300 k-points, 1,805-point k-mesh for the density of states): 14 s on 16 vCPUs (AMD EPYC)."]}}